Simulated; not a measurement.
{"formula": "Rb3AgPd2F9", "space_group": "P-3m1", "property": "relaxed structure and formation energy", "method": {"name": "r²SCAN", "program": "dft", "known_error": "On oxides and halides in our tests, it missed measured formation enthalpies by 0.07 eV per atom and volumes by 1% on average. Its competing phases and elements may have used any of our builds. Put on one zero, their energies agreed within 0.13 meV per atom in nine of ten, but about one magnetic run in fifty ended in another state."}, "notes": ["A learned potential took the relaxation's first steps, and DFT finished it. No distortion of lower symmetry was looked for, except any that an order of spins or orbitals brings, so the crystal may be unstable against one.", "The hull is built from a list of measured and predicted phases of these elements, in the same method. Most of those were relaxed by a learned potential and then loosely by DFT, which in a few left the potential's cell as it was.", "In our tests the cohesive energies of 22 transition metals missed by 0.4 eV per atom on average, and a compound carries its elements' errors in proportion.", "The states at the Fermi level are averaged over about 0.1 eV.", "A label such as Rb1 counts that element's sites, in the structure's order.", "The formation energy is relative to bcc Rb, fcc Ag, fcc Pd (ferromagnetic in r²SCAN, unlike the real metal; the moments lower that metal by about 10 meV per Pd atom) and F₂ molecules.", "Our list of phases has no other structure of this formula, so none was compared.", "Without a U, r²SCAN can turn an insulating oxide or halide with moments into a metal.", "r²SCAN can give a metal moments that are too large, or that the real one lacks, and can choose the wrong order."], "values": {"formation_energy_eV_per_atom": -2.124, "energy_above_hull_meV_per_atom": 13, "cohesive_energy_eV_per_atom": 3.54, "band_gap_eV": 0.0, "states_at_fermi_level_per_eV_per_atom": 0.21, "unenhanced_sommerfeld_coefficient_mJ_per_K2_per_mol_of_atoms": 0.49, "density_g_per_cm3": 5.14, "volume_Å3_per_atom": 16.12, "magnetic_order": "antiferromagnetic", "kind_of_order_is_decided_in_this_method": true, "net_moment_μB_per_formula_unit": 0.0, "dimensions_of_bonding": 3, "is_polar": false, "nearest_neighbours_Å": {"Pd–F": 2.1, "Ag–F": 2.24, "Rb–F": 3.03}, "neighbours": {"Rb1": "12 F (6 at 3.03 and 6 at 3.05 Å) [RbF₁₂ cuboctahedron]", "Rb2": "12 F (9 at 3.05 and 3 at 3.08 Å) [RbF₁₂ cuboctahedron]", "Ag": "6 F at 2.24 Å [AgF₆ octahedron]", "Pd": "6 F (3 at 2.10 and 3 at 2.14 Å) [PdF₆ octahedron]", "F1": "2 Pd at 2.14 Å (180° apart) and 4 Rb (2 at 3.05 and 2 at 3.08 Å)", "F2": "1 Pd at 2.10 Å, 1 Ag at 2.24 Å (Pd–F–Ag 180°) and 4 Rb (1 at 3.03 and 3 at 3.05 Å)"}, "shortest_distances_of_other_pairs_Å": {"Rb–Pd": 3.73, "Rb–Ag": 3.73}, "lowest_mixture_of_other_formulas": [{"formula": "Rb2AgPdF6", "space_group": "Fm-3m", "share_of_atoms": 0.667, "formation_energy_eV_per_atom": -2.135, "structure_is_from": "the Materials Project"}, {"formula": "RbPdF3", "space_group": "Pm-3m", "share_of_atoms": 0.333, "formation_energy_eV_per_atom": -2.143, "structure_is_from": "the Materials Project"}], "energy_above_that_mixture_meV_per_atom": 13}, "structure": {"cell": {"a": 6.105, "c": 7.491}, "sites": [["Rb", "1a", 0, 0, 0], ["Rb", "2d", "1/3", "2/3", 0.338], ["Ag", "1b", 0, 0, 0.5], ["Pd", "2d", "1/3", "2/3", 0.8382], ["F", "3e", 0.5, 0, 0], ["F", "6i", 0.1717, 0.8283, 0.6756]], "relaxed_in": "r²SCAN", "before_relaxation": {"source": "a calculated one from the Alexandria database", "space_group": "P-3m1", "cell": {"a": 6.196, "c": 7.6}, "sites": [["Rb", "1a", 0, 0, 0], ["Rb", "2d", "1/3", "2/3", 0.3415], ["Ag", "1b", 0, 0, 0.5], ["Pd", "2d", "1/3", "2/3", 0.8422], ["F", "3e", 0.5, 0, 0], ["F", "6i", 0.1726, 0.8274, 0.6798]]}}, "notes_on_the_results": {"notes": ["Through its 6 F, Ag shares corners with 6 Pd. Through its 6 F, Pd shares corners with 3 Ag and 3 Pd (Pd–F–Pd 180°). That count leaves out Rb.", "Its Fermi level lies about 0.2 eV below a gap of about 0.9 eV, with 2 holes between them for every 30 atoms."]}, "run_times": {"relaxation_and_ground_state": ["The learned potential PET-MAD, first guess at the structure, which DFT may not use (15 atoms): 13 s on 4 vCPUs (Intel Xeon).", "r²SCAN single point, 5 runs (15 atoms): from 14 s (144 k-points, light settings) to 50 s (144 k-points, spin-polarised, light settings) on 4 vCPUs (Intel Xeon), summing to 2.1 min.", "r²SCAN single point, 8 runs (spin-polarised): from 20 s (30 atoms, 72 k-points, light settings) to 60 s (30 atoms, 243 k-points) on 16 vCPUs (Intel Xeon), summing to 3.9 min.", "r²SCAN relaxation, 2 runs (spin-polarised): 18 s (15 atoms, 144 k-points, 5 steps) and 18 s (30 atoms, 72 k-points, 4 steps) on 16 vCPUs (Intel Xeon).", "r²SCAN single point with band energies (30 atoms, 243 k-points, bands at 99 k-points, spin-polarised): 2.0 min on 16 vCPUs (Intel Xeon).", "Together these used 1.9 vCPU-hours."]}}